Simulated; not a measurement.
{"formula": "ScMgTi2N", "space_group": "P4/mmm", "property": "plasma frequency and Fermi velocity", "method": {"name": "r²SCAN", "program": "The DFT code and BoltzTraP2 26.3.1", "known_error": "In our tests on 28 metals, its plasma frequencies missed the measured ones by 13% in the median and were mostly too high, most of all in the magnets Fe and FeSn, at 1.7 and 2.6 times the measured."}, "notes": ["BoltzTraP2 interpolated the bands from 1462 irreducible k-points. The sums over the Fermi surface are at 300 K, without spin–orbit coupling, averaged over magnetic domains. The plasma frequency is Drude's, unscreened. All electrons are taken to have one mean free path λ, which isn't calculated. Correlations that make electrons heavier are left out.", "These are the figures of the magnetic order that is given, and can change much with that order."], "caution": "The crystal's structure or ground state is in some doubt; see the notes after the results.", "values": {"plasma_frequency_eV": 2.44, "rms_fermi_velocity_1e5_m_per_s": 3.02, "resistivity_times_mean_free_path_1e-16_ohm_m2": 26.8, "lowest_plasma_frequency_eV": 2.33, "highest_plasma_frequency_eV": 2.65, "resistivity_times_mean_free_path_along_best_axis_1e-16_ohm_m2": 24.2, "resistivity_times_mean_free_path_along_worst_axis_1e-16_ohm_m2": 28.3}, "structure": {"cell": {"a": 4.208, "c": 4.448}, "sites": [["Sc", "1a", 0, 0, 0], ["Mg", "1c", 0.5, 0.5, 0], ["Ti", "2e", 0, 0.5, 0.5], ["N", "1b", 0, 0, 0.5]], "relaxed_in": "r²SCAN", "starting_structure": "a calculated one from the Alexandria database"}, "ground_state": {"method": "r²SCAN", "program": "dft", "energy_above_hull_meV_per_atom": 96, "magnetic_order": "antiferromagnetic"}, "notes_on_the_results": {"notes": ["The plasma frequency is 2.33 eV in the ab plane and 2.65 along c, with a root mean square of 2.44. On their own k-mesh, these sums have 0.39 states per eV and atom at the Fermi level.", "The resistivity times λ is 28.3 × 10⁻¹⁶ Ω m² in the ab plane and 24.2 along c, with a harmonic mean of 26.8.", "The remaining notes are on the crystal's structure and ground state.", "Only some starts reach its moments, and DFT often gives such a metal moments that the real one lacks, so this one's may not be real."]}, "run_times": {"this_property": ["r²SCAN single point with band energies, 8 runs (10 atoms, 576 k-points, spin-polarised): from 23 s (bands at 84 k-points) to 56 s (bands at 731 k-points) on 16 vCPUs (Intel Xeon), summing to 4.8 min.", "BoltzTraP2, band interpolation and Boltzmann transport, 4 runs (10 atoms): from 4 s (10 bands, 84 irreducible k-points) to 14 s (12 bands, 1,462 irreducible k-points) on 4 vCPUs (AMD EPYC), summing to 30 s.", "Together these used 79 vCPU-minutes."]}}